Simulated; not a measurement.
{"formula": "CsAlP2Se3S4", "space_group": "C2", "property": "band gap", "method": {"name": "HSE06, without phonons or spin–orbit coupling, but for the values that name the coupling", "program": "dft", "known_error": "In our tests on 150 semiconductors to which it gave 1 to 4 eV, HSE06 missed the measured gap by 0.3 eV on average, and was up to about 1 eV too narrow in ionic ones."}, "values": {"band_gap_eV": 2.95, "gap_type": "direct", "valence_top_at": "Γ", "conduction_bottom_at": "Γ", "least_direct_gap_eV": 2.95, "band_gap_with_spin_orbit_eV": 2.93}, "structure": {"cell": {"a": 8.893, "b": 9.675, "c": 6.899, "beta": 96.87}, "sites": [["Cs", "2a", 0, 0, 0], ["Al", "2b", 0, 0.6119, 0.5], ["P", "4c", 0.204, 0.2665, 0.5765], ["Se", "2b", 0, 0.1231, 0.5], ["Se", "4c", 0.1542, 0.6384, 0.2132], ["S", "4c", 0.143, 0.4416, 0.7065], ["S", "4c", 0.1774, 0.7833, 0.6554]], "relaxed_in": "r²SCAN+rVV10", "starting_structure": "a calculated one from the Open Quantum Materials Database"}, "ground_state": {"method": "r²SCAN+rVV10", "program": "dft", "energy_above_hull_meV_per_atom": 2, "band_gap_eV": 2.33, "magnetic_order": "none"}, "notes_on_the_results": {"notes": ["The gap with spin–orbit coupling is HSE06's, less the 0.02 eV that the coupling takes from the gap in r²SCAN on this structure."]}, "run_times": {"this_property": ["HSE06 single point with band energies (11 atoms, 45 k-points, bands at 5 k-points): 31 s on 16 vCPUs (Intel Xeon).", "r²SCAN single point, 2 runs (11 atoms): 17 s (36 k-points) and 43 s (144 k-points) on 4 vCPUs (Intel Xeon).", "r²SCAN single point with band energies (11 atoms, 36 k-points, bands at 84 k-points): 12 s on 16 vCPUs (Intel Xeon).", "r²SCAN single point with band energies (11 atoms, 36 k-points, bands at 5 k-points): 17 s on 4 vCPUs (Intel Xeon).", "r²SCAN+SOC single point with band energies (11 atoms, 36 k-points, with a search for the band edges over many further k-points): 89 s on 16 vCPUs (Intel Xeon).", "Together these used 40 vCPU-minutes.", "Of these, the runs added for a study of the band edges with spin–orbit coupling (methods run: r²SCAN, r²SCAN+SOC) used 32 vCPU-minutes.", "A calculation may also rest on runs that weren't added for it."]}}